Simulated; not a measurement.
{"formula": "ScMn4Ga8", "space_group": "I4/mmm", "property": "magnetic ordering temperature, exchange couplings and magnons", "method": {"name": "r²SCAN linear response, with a classical Monte Carlo", "program": "The DFT code and UppASD 6.0.2"}, "notes": ["The spins are turned slightly, with all the electrons free to relax, and the energy is mapped on E = −Σ J e·e over pairs of unit vectors, so a positive J favours parallel spins.", "The model leaves out anisotropy, which can hold a collinear order against a small gain.", "The Curie–Weiss temperature is much rougher than an ordering temperature, and can have the wrong sign where couplings compete.", "A coupling's neighbours are the number of such pairs that an atom of its first site has, on average.", "The remaining notes are on the crystal's structure and ground state.", "r²SCAN can give a metal moments that are too large, or that the real one lacks, and can choose the wrong order."], "caution": "Some of these results are doubtful; see the notes after them.", "values": {"curie_temperature_K": null, "mean_field_temperature_K": null, "curie_weiss_temperature_K": -778, "model_keeps_the_order": false, "magnon_bandwidth_meV": null, "mean_spins_with_what_they_induce_μB": {"Mn": 2.53}, "chief_couplings": [{"pair": "Mn–Mn", "distance_Å": 2.6, "neighbours": 2, "J_meV": -134.9}, {"pair": "Mn–Mn", "distance_Å": 4.35, "neighbours": 4, "J_meV": -19.3}, {"pair": "Mn–Mn", "distance_Å": 5.06, "neighbours": 8, "J_meV": 10.5}, {"pair": "Mn–Mn", "distance_Å": 5.2, "neighbours": 2, "J_meV": 22.5}, {"pair": "Mn–Mn", "distance_Å": 6.78, "neighbours": 8, "J_meV": -8.2}, {"pair": "Mn–Mn", "distance_Å": 7.8, "neighbours": 2, "J_meV": 12.1}, {"pair": "Mn–Mn", "distance_Å": 9.07, "neighbours": 8, "J_meV": 8.3}]}, "structure": {"cell": {"a": 8.694, "c": 5.2}, "sites": [["Sc", "2a", 0, 0, 0], ["Mn", "8f", 0.25, 0.25, 0.25], ["Ga", "8i", 0.3276, 0, 0], ["Ga", "8j", 0.271, 0.5, 0]], "relaxed_in": "r²SCAN", "starting_structure": "a calculated one from the Alexandria database"}, "ground_state": {"method": "r²SCAN", "program": "dft", "energy_above_hull_meV_per_atom": 58, "magnetic_order": "ferromagnetic", "kind_of_order_is_decided_in_this_method": false}, "notes_on_the_results": {"notes": ["In this calculation it is a metal. The moment on Sc (0.21 μB) counts as induced, and not as a spin. Induced moments are by Hirshfeld's partitioning.", "All of one atom's couplings add up to: Mn −201 meV. The model fades them out between 12 and 24 Å, and each sum is of the faded ones, though the chief couplings are given whole.", "Cooled in UppASD, the model ends in a spiral with a period of about 4.5 Å, 330 meV per spin below this order. In that state the Mn–Mn pairs at 2.60 Å that are parallel in this order have a mean cosine of −1.00, and the Mn–Mn pairs at 4.35 Å that are parallel in this order have a mean cosine of −0.50.", "In a classical Monte Carlo (UppASD) the cooled state orders at 962 K, against 1760 K in mean field. Since that state isn't the collinear order that was calculated, neither of its temperatures is given as a value. Couplings from small turns may not hold so far from the calculated order, so they suggest only that turning some spins would lower it.", "The response is on a k-mesh of 640 points, with a smearing of 0.1 eV.", "A metal's distant couplings converge slowly. In our test on 142 metals of up to 16 atoms, by the force theorem, a k-mesh 1.5 times as fine, with the couplings faded out by 36 Å, changed the mean-field temperature by a median 1%. It changed those stiffnesses and magnon speeds that we would give as values by a median 3%, and one in ten by over 14%, and it reversed the order's stability against small turns in 9 of the metals.", "The remaining notes are on the crystal's structure and ground state.", "The magnetic order is undecided, since the lowest states are too close to rank with confidence."]}, "run_times": {"this_property": ["r²SCAN single point (13 atoms, 81 k-points, spin-polarised, light settings): 16 s on 4 vCPUs (Intel Xeon).", "r²SCAN single point with exchange couplings (13 atoms, 640 k-points, spin-polarised): 15 min on 16 vCPUs (Intel Xeon).", "UppASD, classical Heisenberg Monte Carlo temperature scan with the model's ground state (4 spins and 2,356 couplings per cell, supercells of some thousands of spins): 13 min on 4 vCPUs (AMD EPYC).", "Together these used 4.8 vCPU-hours."]}}